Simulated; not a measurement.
{"formula": "PbCd2HfO6", "space_group": "R3", "property": "effective masses", "method": {"name": "r²SCAN without spin–orbit coupling or phonons, as the bare bands' conductivity masses, averaged over each edge's carriers at 300 K", "program": "The DFT code and BoltzTraP2 26.3.1", "known_error": "We have no test on bands as narrow as its holes', whose masses depend strongly on the functional, and whose real carriers often hop as small polarons, while in our tests the electrons' masses of 12 semiconductors were 8% off HSE06's."}, "notes": ["A carrier's mass is the harmonic mean over directions.", "The distance to the next band is the least at one k-point, among the states within 0.1 eV of the edge.", "The remaining notes are on the crystal's structure and ground state.", "The gap of an oxide of Zn, Cd, In or tetravalent Sn in r²SCAN is often half the real one."], "values": {"electron_mass_mₑ": 0.27, "electron_masses_by_direction_mₑ": {"in the ab plane": 0.26, "along c": 0.29}, "electron_density_of_states_mass_mₑ": 0.26, "effective_density_of_conduction_states_at_300_K_per_cm3": 3.4e+18, "conduction_bottom_at": "Γ", "distance_to_the_next_conduction_band_eV": 3.17, "hole_mass_mₑ": 3.5, "hole_masses_by_direction_mₑ": {"in the ab plane": 3.0, "along c": 5.2}, "hole_density_of_states_mass_mₑ": 7.2, "effective_density_of_valence_states_at_300_K_per_cm3": 4.8e+20, "valence_top_at": "Γ", "distance_to_the_next_valence_band_eV": 0.0}, "structure": {"cell": {"a": 5.615, "c": 14.531}, "sites": [["Pb", "3a", 0, 0, 0], ["Cd", "3a", 0, 0, 0.2247], ["Cd", "3a", 0, 0, 0.7229], ["Hf", "3a", 0, 0, 0.4998], ["O", "9b", 0.0084, 0.6211, 0.7641], ["O", "9b", 0.0262, 0.395, 0.2616]], "relaxed_in": "r²SCAN", "starting_structure": "a calculated one from the Alexandria database"}, "ground_state": {"method": "r²SCAN", "program": "dft", "energy_above_hull_meV_per_atom": 39, "magnetic_order": "none"}, "run_times": {"this_property": ["r²SCAN single point with band energies, 2 runs (10 atoms, 4×4×4 k-mesh): 6 s (bands at 1 k-point) and 22 s (bands at 74 k-points) on 4 vCPUs (Intel Xeon).", "r²SCAN single point with band energies, 4 runs (10 atoms, 4×4×4 k-mesh): from 8 s (bands at 268 k-points) to 17 s (bands at 320 k-points) on 16 vCPUs, summing to 57 s.", "BoltzTraP2, band interpolation and Boltzmann transport (10 atoms, 5 bands, 599 irreducible k-points): 11 s on 4 vCPUs (AMD EPYC).", "Together these used 18 vCPU-minutes."]}}